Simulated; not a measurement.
{"formula": "Ti2RuZn", "space_group": "P4/mmm", "property": "Mössbauer parameters", "of": {"nucleus": "99Ru"}, "method": {"name": "r²SCAN", "program": "dft", "known_error": "In our tests its isomer shifts missed 11 measured ones by 0.06 mm/s on average, of a range of 1.9."}, "notes": ["The parameters are for atoms at rest. Velocities are for the γ ray of 89.4 keV. The coupling is eQVzz, for the excited level's tabulated quadrupole moment Q of +231 mb (Stone, IAEA, INDC(NDS)-0833, 2021).", "The isomer shift is against Ru metal, from the density at the nucleus by a straight line that is fitted to the measured shifts of 11 sites. Four of those are complex ions, which we calculated in salts of our own choice. We haven't compared this nucleus's calculated couplings with measured ones."], "structure": {"cell": {"a": 3.086, "c": 6.224}, "sites": [["Ti", "2g", 0, 0, 0.242], ["Ru", "1c", 0.5, 0.5, 0], ["Zn", "1d", 0.5, 0.5, 0.5]], "relaxed_in": "r²SCAN", "starting_structure": "a calculated one from the Alexandria database"}, "values": {"sites": {"Ru": {"isomer_shift_mm_per_s": 0.11, "quadrupole_coupling_mm_per_s": 0.07, "Vzz_1e21_V_per_m2": 0.86, "asymmetry": 0, "Vzz_axis": "along c"}}}, "ground_state": {"method": "r²SCAN", "program": "dft", "energy_above_hull_meV_per_atom": 38, "magnetic_order": "none"}, "notes_on_the_results": {"notes": ["By Löwdin's projections, Ru's d orbitals hold 7.43 electrons, and dxy + dx²−y² − (dxz + dyz)/2 − dz² is −0.02, with z along the axis of Vzz. These counts move charge from anions to cations, so they compare only between sites with like neighbours, and to about 0.03 electron. A positive imbalance makes Vzz more positive, but uneven p orbitals, which aren't counted, often outweigh it."]}, "run_times": {"this_property": ["r²SCAN single point with electric field gradients (4 atoms, 16,848 k-points): 16 s on 16 vCPUs (AMD EPYC).", "r²SCAN single point with electric field gradients (4 atoms, 6,498 k-points): 20 s on 4 vCPUs (AMD EPYC).", "r²SCAN single point (4 atoms, 3,388 k-points): 19 s on 4 vCPUs (AMD EPYC).", "Together these used 6.9 vCPU-minutes."]}}